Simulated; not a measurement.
{"formula": "Sc2TiZn3", "space_group": "P4/mmm", "property": "magnetic ordering temperature, exchange couplings and magnons", "method": {"name": "r²SCAN linear response, with a classical Monte Carlo", "program": "The DFT code and UppASD 6.0.2"}, "notes": ["The spins are turned slightly, with all the electrons free to relax, and the energy is mapped on E = −Σ J e·e over pairs of unit vectors, so a positive J favours parallel spins.", "The model leaves out anisotropy, which can hold a collinear order against a small gain.", "The Curie–Weiss temperature is much rougher than an ordering temperature, and can have the wrong sign where couplings compete.", "A coupling's neighbours are the number of such pairs that an atom of its first site has, on average.", "The remaining notes are on the crystal's structure and ground state.", "r²SCAN can give a metal moments that are too large, or that the real one lacks, and can choose the wrong order."], "caution": "Some of these results are doubtful; see the notes after them.", "values": {"neel_temperature_K": null, "mean_field_temperature_K": null, "curie_weiss_temperature_K": -64, "model_keeps_the_order": false, "magnon_bandwidth_meV": null, "mean_spins_with_what_they_induce_μB": {"Ti": 1.24}, "chief_couplings": [{"pair": "Ti–Ti", "distance_Å": 3.3, "neighbours": 2, "spins": "parallel", "J_meV": 7.7}, {"pair": "Ti–Ti", "distance_Å": 3.3, "neighbours": 2, "spins": "opposed", "J_meV": -5.98}, {"pair": "Ti–Ti", "distance_Å": 4.67, "neighbours": 4, "spins": "opposed", "J_meV": -7.62}, {"pair": "Ti–Ti", "distance_Å": 6.6, "neighbours": 2, "spins": "parallel", "J_meV": 1.5}, {"pair": "Ti–Ti", "distance_Å": 6.6, "neighbours": 2, "spins": "parallel", "J_meV": 0.07}, {"pair": "Ti–Ti", "distance_Å": 7.38, "neighbours": 4, "spins": "opposed", "J_meV": 0.86}, {"pair": "Ti–Ti", "distance_Å": 7.38, "neighbours": 4, "spins": "parallel", "J_meV": 0.28}, {"pair": "Ti–Ti", "distance_Å": 9.9, "neighbours": 2, "spins": "parallel", "J_meV": 0.9}, {"pair": "Ti–Ti", "distance_Å": 9.9, "neighbours": 2, "spins": "opposed", "J_meV": 0.36}, {"pair": "Ti–Ti", "distance_Å": 12.11, "neighbours": 8, "spins": "parallel", "J_meV": 0.21}, {"pair": "Ti–Ti", "distance_Å": 12.11, "neighbours": 8, "spins": "opposed", "J_meV": -0.02}]}, "structure": {"cell": {"a": 3.3, "c": 9.598}, "sites": [["Sc", "2g", 0, 0, 0.3244], ["Ti", "1a", 0, 0, 0], ["Zn", "1d", 0.5, 0.5, 0.5], ["Zn", "2h", 0.5, 0.5, 0.1507]], "relaxed_in": "r²SCAN", "starting_structure": "a calculated one from the Alexandria database"}, "ground_state": {"method": "r²SCAN", "program": "dft", "energy_above_hull_meV_per_atom": 21, "magnetic_order": "antiferromagnetic"}, "notes_on_the_results": {"notes": ["In this calculation it is a metal. The moment on Sc (0.14 μB) counts as induced, and not as a spin. Induced moments are by Hirshfeld's partitioning.", "All of one atom's couplings add up to: Ti +62.1 meV. In such a sum each counts as positive where it favours this order. The model fades them out between 12 and 24 Å, and each sum is of the faded ones, though the chief couplings are given whole. Pairs that the crystal's symmetry relates have different couplings in this order, which no Heisenberg model on a rigid lattice would give. One cause may be that the order strains the cell, so that the pairs' lengths differ from those listed by up to 0.02 Å. The couplings are therefore averaged for all but the magnons, and then add up to: Ti +33.6 meV. In the model, parallel spins lie 25 meV per spin above this order, with the structure held.", "Cooled in UppASD, the model ends in a spiral or canted state, 0.39 meV per spin below this order. That gain is 2.3% of the cooled state's energy. In that state the Ti–Ti pairs at 7.38 Å that are opposed in this order have a mean cosine of +0.43, and the Ti–Ti pairs at 7.38 Å that are parallel in this order have a mean cosine of −0.43.", "In a classical Monte Carlo (UppASD) the cooled state orders at 77 K, against 133 K in mean field. Since that state isn't the collinear order that was calculated, neither of its temperatures is given as a value. Couplings from small turns may not hold so far from the calculated order, so they suggest only that turning some spins would lower it.", "The response is on a k-mesh of 480 points, with a smearing of 0.1 eV.", "A metal's distant couplings converge slowly. In our test on 142 metals of up to 16 atoms, by the force theorem, a k-mesh 1.5 times as fine, with the couplings faded out by 36 Å, changed the mean-field temperature by a median 1%. It changed those stiffnesses and magnon speeds that we would give as values by a median 3%, and one in ten by over 14%, and it reversed the order's stability against small turns in 9 of the metals.", "The remaining notes are on the crystal's structure and ground state.", "In its magnetic order, a distortion strains the crystal by up to 0.2%, which is averaged out in the structure that is given."]}, "run_times": {"this_property": ["r²SCAN single point (12 atoms, 64 k-points, spin-polarised, light settings): 9 s on 4 vCPUs (AMD EPYC).", "r²SCAN single point with exchange couplings (12 atoms, 480 k-points, spin-polarised): 4.6 min on 16 vCPUs (Intel Xeon).", "UppASD, classical Heisenberg Monte Carlo temperature scan with the model's ground state and spin waves (2 spins and 568 couplings per cell, supercells of some thousands of spins): 7.3 min on 2 vCPUs (AMD EPYC).", "Together these used 89 vCPU-minutes."]}}